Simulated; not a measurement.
{"material": "amorphous SiO₂/largely crystalline HfO₂ with an oxide layer of 50% Ac and 50% Sn", "family": "dipole layers between amorphous silica and largely crystalline hafnia", "design": {"dopant": "Ac", "codopant": "Sn", "share": 50}, "added_cations_1e14_per_cm2": {"Ac": 3.63, "Sn": 3.63}, "method": "Learned potentials made this structure. NEP89 quenched the two films, and PET-MAD relaxed them, and then, with every mass set to 25 u, melted the middle of the stack at 5000 K, held it at 3200 K for 4.5 ps, cooled it to 1400 K in 9 ps and then to 100 K, and relaxed it. r²SCAN at 500 eV (PAW, Γ point, dipole correction) then relaxed it for up to 12 steps, towards 0.12 eV/Å. Atoms tagged 0 stayed where the potentials put them, and those tagged 2 moved as one body. The undoped stacks' and crystalline oxides' values were calculated beforehand in the DFT code, with the same PAW files. A threshold shift is the vacuum step of a blank, which is the same stack with a layer of HfO₂, less this stack's.", "check_against_measurements": "This method missed its check: for six elements, differences between mean shifts were 0.32 V off, where 0.25 was allowed and predicting no change gives 0.44. That supports a large change's direction, and not its size. The other quantities are unchecked. No measured shift was compared for Ac. No measured shift was compared for Sn.", "limits": "There is no silicon channel, gate metal or fixed charge, and the layer was put at the interface by hand. The potentials have no explicit long-range electrostatics. PET-MAD's energies favour large dipoles more than r²SCAN's do, so it probably exaggerates differences between layers. The slab's free faces can set its gap. The melt's height is fixed by an assumed volume for each oxide, which the added thickness mostly repeats.", "note": "This is one small glass. Its step scatters from glass to glass by 0.6 to 1.2 V, depending on the layer, so only the mean of many is a prediction. A state's shares are as the DFT code divides it among the atoms, and another division would give other shares.", "zero_of_the_shifts": "The blank only adds HfO₂ to HfO₂, which should shift nothing, yet its vacuum step lies 0.26 ± 0.05 V from that of the stack with no layer, for an unknown cause. So the zero of these shifts is unsure by about that much, and those from the blank were mostly more negative than the measured ones.", "threshold_shift_of_all_cells_V": {"mean": -0.503, "standard_error": 0.077, "cells": 111, "mean_from_the_stack_with_no_layer": -0.244}, "left_out_of_the_mean_because": "the gap was under 0.2 eV", "r2SCAN": {"vacuum_step_hafnia_less_silica_eV": -0.939, "slab_gap_eV": 0.031, "highest_filled_state_shares": {"O": 0.96, "Si": 0.0, "Hf": 0.04, "Sn": 0.0, "Ac": 0.0}, "lowest_empty_state_shares": {"O": 0.95, "Si": 0.01, "Hf": 0.02, "Sn": 0.0, "Ac": 0.02}, "threshold_shift_V": 0.392, "largest_force_left_eV_per_angstrom": 0.098, "dopants": {"Ac": {"effective_coordination_number": 6.04, "oxygen_bond_angstrom": 2.545, "share_of_its_oxygens_on_Si": 0.47, "share_of_its_oxygens_on_Hf": 0.53}, "Sn": {"effective_coordination_number": 4.5, "oxygen_bond_angstrom": 2.064, "share_of_its_oxygens_on_Si": 0.53, "share_of_its_oxygens_on_Hf": 0.41}}, "Si_O_Si_bridges": 41, "oxygens_on_one_Si": 14, "O_O_bonds": 0}, "structure_from_the_learned_potentials": {"cell_angstrom": [10.5, 10.5, 30.0], "elements": "O O Si Si O O O O O Si O O O Si Si Si O O Si O Si O O Si O Si O Si O O O O O O O Si Si O Si O Si Si Si O O O Si Si O Si O O O O Si O O Si O O O O O O Si O O O O O Si O Hf O O O O Hf Hf Hf O O O O O Hf O Hf O Hf O O O O Hf Hf O O Hf O O O Hf Hf Hf O O O O Hf O O Hf O O Hf Hf O O O O O O O O Hf O Hf O O O O Hf O O O Hf Hf O Hf O O Hf O O O O Sn O O O Ac O Ac O O O O O Ac Sn Sn Ac O O Sn", "tags": "0101110001010011111010110011101101100000001000010100000110111011010100112212122211112121211122221212111212221122211211221221111211121221222112121111111111111111111111", "positions_angstrom": [[4.548, 9.423, 6.396], [9.798, 3.376, 9.521], [1.286, 8.733, 9.006], [0.362, 2.214, 9.963], [4.31, 10.274, 16.192], [3.931, 2.454, 11.091], [8.358, 1.677, 8.567], [8.595, 7.397, 7.86], [8.01, 4.345, 7.672], [4.626, 5.398, 10.058], [7.079, 8.586, 5.907], [10.356, 0.93, 10.867], [4.397, 6.359, 8.783], [4.321, 5.8, 7.287], [5.097, 8.973, 13.981], [9.053, 3.585, 13.74], [8.88, 8.647, 10.132], [7.68, 7.022, 12.164], [8.841, 5.896, 11.769], [0.946, 1.65, 8.549], [9.348, 7.342, 9.316], [2.76, 8.645, 8.318], [5.95, 1.401, 9.809], [4.559, 0.935, 15.08], [8.089, 6.135, 5.681], [7.242, 4.876, 6.327], [8.942, 7.819, 14.436], [4.721, 2.463, 9.686], [5.96, 8.357, 15.226], [6.336, 0.711, 5.425], [5.318, 0.108, 13.887], [3.288, 5.032, 10.908], [6.229, 2.314, 7.464], [5.66, 8.42, 12.522], [2.891, 3.938, 16.53], [0.662, 1.818, 6.938], [0.393, 9.435, 6.331], [3.767, 2.085, 8.398], [6.037, 2.273, 5.866], [2.039, 2.406, 6.362], [8.977, 3.139, 8.136], [6.831, 1.205, 8.465], [0.705, 10.215, 11.615], [0.237, 0.528, 6.032], [6.647, 10.227, 7.844], [4.456, 2.57, 5.726], [3.451, 2.866, 6.981], [10.251, 7.686, 13.556], [1.895, 8.942, 5.889], [2.812, 3.585, 11.476], [9.952, 2.892, 6.853], [6.951, 3.549, 5.355], [3.434, 4.455, 7.263], [9.718, 8.455, 5.738], [8.378, 7.651, 6.273], [5.273, 3.995, 9.543], [1.492, 3.034, 10.75], [3.227, 8.516, 6.744], [10.275, 9.166, 12.53], [8.365, 4.537, 12.513], [1.722, 0.397, 12.64], [3.613, 6.975, 6.416], [5.596, 5.991, 13.608], [5.619, 6.246, 10.947], [6.135, 9.835, 6.346], [8.93, 5.979, 10.148], [0.512, 7.299, 9.182], [10.191, 6.502, 12.413], [0.296, 9.447, 7.944], [5.799, 5.492, 6.721], [6.051, 6.842, 12.362], [1.481, 9.437, 10.434], [1.503, 0.251, 23.115], [5.338, 9.005, 22.636], [6.89, 1.883, 19.149], [0.134, 0.255, 24.588], [9.062, 1.687, 17.444], [9.34, 2.001, 24.216], [1.502, 7.251, 23.114], [9.34, 8.999, 24.218], [4.165, 9.164, 18.665], [9.308, 7.298, 20.716], [1.058, 3.904, 21.104], [6.787, 7.369, 17.514], [5.383, 7.254, 24.594], [7.817, 7.49, 19.316], [8.195, 0.25, 24.644], [4.887, 5.192, 20.607], [2.615, 2.001, 22.832], [2.375, 7.265, 18.807], [7.079, 0.098, 16.848], [1.27, 7.265, 20.926], [0.135, 7.254, 24.589], [8.194, 3.751, 24.643], [4.087, 9.0, 24.219], [6.751, 7.251, 23.12], [6.439, 7.338, 20.849], [0.088, 5.507, 22.631], [5.68, 9.089, 17.186], [7.863, 2.001, 22.832], [8.011, 2.366, 14.174], [1.294, 0.217, 20.984], [7.553, 3.831, 19.051], [1.502, 3.751, 23.115], [5.227, 9.185, 20.51], [8.194, 7.25, 24.645], [5.383, 0.253, 24.593], [7.864, 5.502, 22.831], [1.489, 2.096, 19.202], [5.196, 1.955, 20.426], [7.865, 9.0, 22.832], [5.383, 3.753, 24.594], [4.087, 5.5, 24.22], [9.155, 8.968, 18.793], [3.981, 0.309, 20.69], [4.088, 2.0, 24.221], [0.021, 9.017, 20.449], [6.66, 9.363, 19.055], [0.088, 9.005, 22.632], [5.337, 5.506, 22.637], [8.518, 5.642, 18.92], [0.134, 3.752, 24.587], [2.942, 3.752, 24.643], [1.048, 5.748, 18.767], [2.762, 7.383, 16.849], [0.152, 2.091, 20.604], [3.958, 3.553, 20.836], [6.752, 0.25, 23.121], [5.542, 4.589, 18.78], [1.463, 9.059, 19.0], [3.111, 1.439, 14.664], [2.943, 0.251, 24.643], [4.752, 3.603, 17.138], [0.088, 2.006, 22.63], [2.616, 9.001, 22.828], [6.434, 0.232, 21.091], [9.339, 5.501, 24.217], [6.751, 3.751, 23.12], [5.336, 2.006, 22.636], [10.43, 5.519, 20.372], [5.117, 5.228, 16.074], [2.942, 7.251, 24.642], [2.642, 0.42, 19.071], [2.615, 5.501, 22.83], [9.271, 4.468, 15.067], [3.891, 6.8, 19.992], [6.622, 3.842, 20.95], [8.138, 0.311, 18.709], [4.195, 1.909, 18.584], [10.353, 3.03, 12.968], [0.449, 1.391, 15.173], [1.879, 9.58, 15.537], [2.578, 3.681, 13.067], [7.33, 6.097, 15.535], [9.372, 0.492, 20.271], [1.104, 7.533, 14.365], [3.592, 8.457, 14.123], [7.128, 3.653, 17.013], [9.411, 3.488, 19.823], [0.808, 2.794, 17.048], [7.574, 1.943, 16.053], [1.454, 2.084, 13.662], [3.228, 6.003, 14.914], [1.891, 0.597, 17.263], [5.465, 2.149, 15.694], [8.048, 9.401, 11.834]]}, "structure_after_r2SCAN": {"cell_angstrom": [10.5, 10.5, 30.0], "elements": "O O Si Si O O O O O Si O O O Si Si Si O O Si O Si O O Si O Si O Si O O O O O O O Si Si O Si O Si Si Si O O O Si Si O Si O O O O Si O O Si O O O O O O Si O O O O O Si O Hf O O O O Hf Hf Hf O O O O O Hf O Hf O Hf O O O O Hf Hf O O Hf O O O Hf Hf Hf O O O O Hf O O Hf O O Hf Hf O O O O O O O O Hf O Hf O O O O Hf O O O Hf Hf O Hf O O Hf O O O O Sn O O O Ac O Ac O O O O O Ac Sn Sn Ac O O Sn", "tags": "0101110001010011111010110011101101100000001000010100000110111011010100112212122211112121211122221212111212221122211211221221111211121221222112121111111111111111111111", "positions_angstrom": [[4.548, 9.423, 6.396], [9.796, 3.414, 9.507], [1.286, 8.733, 9.006], [0.381, 2.279, 9.94], [4.39, 10.669, 16.238], [3.921, 2.526, 11.082], [8.358, 1.677, 8.567], [8.595, 7.397, 7.86], [8.01, 4.345, 7.672], [4.687, 5.469, 10.088], [7.079, 8.586, 5.907], [10.378, 1.008, 10.858], [4.397, 6.359, 8.783], [4.321, 5.8, 7.287], [5.21, 9.323, 14.006], [9.172, 3.767, 13.806], [8.919, 8.727, 10.078], [7.709, 7.229, 12.199], [8.886, 6.109, 11.843], [0.946, 1.65, 8.549], [9.354, 7.382, 9.31], [2.76, 8.645, 8.318], [5.948, 1.43, 9.805], [4.652, 1.308, 15.089], [8.089, 6.135, 5.681], [7.242, 4.876, 6.327], [9.044, 8.032, 14.483], [4.73, 2.511, 9.685], [6.056, 8.737, 15.282], [6.336, 0.711, 5.425], [5.478, 0.455, 13.954], [3.311, 5.116, 10.872], [6.229, 2.314, 7.464], [5.733, 8.697, 12.552], [3.006, 4.372, 16.516], [0.662, 1.818, 6.938], [0.393, 9.435, 6.331], [3.767, 2.085, 8.398], [6.037, 2.273, 5.866], [2.039, 2.406, 6.362], [8.977, 3.139, 8.136], [6.831, 1.205, 8.465], [0.756, 10.324, 11.594], [0.237, 0.528, 6.032], [6.647, 10.227, 7.844], [4.456, 2.57, 5.726], [3.451, 2.866, 6.981], [10.326, 7.948, 13.553], [1.895, 8.942, 5.889], [2.817, 3.683, 11.434], [9.952, 2.892, 6.853], [6.951, 3.549, 5.355], [3.434, 4.455, 7.263], [9.718, 8.455, 5.738], [8.378, 7.651, 6.273], [5.322, 4.045, 9.587], [1.501, 3.125, 10.706], [3.227, 8.516, 6.744], [10.258, 9.356, 12.51], [8.467, 4.79, 12.679], [1.762, 0.513, 12.63], [3.613, 6.975, 6.416], [5.62, 6.315, 13.669], [5.608, 6.402, 11.002], [6.135, 9.835, 6.346], [8.93, 6.074, 10.222], [0.512, 7.299, 9.182], [10.248, 6.74, 12.438], [0.296, 9.447, 7.944], [5.799, 5.492, 6.721], [6.075, 7.096, 12.375], [1.478, 9.471, 10.43], [1.68, 0.858, 23.142], [5.515, 9.612, 22.663], [7.033, 2.446, 19.203], [0.312, 0.862, 24.615], [9.154, 2.111, 17.46], [9.517, 2.608, 24.242], [1.68, 7.858, 23.141], [9.517, 9.606, 24.245], [4.25, 9.69, 18.739], [9.508, 7.887, 20.736], [1.228, 4.463, 21.084], [6.912, 7.832, 17.598], [5.56, 7.861, 24.621], [7.979, 8.045, 19.361], [8.372, 0.858, 24.671], [5.066, 5.798, 20.649], [2.792, 2.608, 22.859], [2.559, 7.922, 18.907], [7.122, 0.546, 16.934], [1.469, 7.929, 20.934], [0.313, 7.861, 24.616], [8.372, 4.359, 24.669], [4.264, 9.607, 24.246], [6.929, 7.858, 23.147], [6.621, 7.894, 20.901], [0.265, 6.114, 22.658], [5.785, 9.503, 17.238], [8.04, 2.608, 22.859], [8.024, 2.678, 14.268], [1.463, 0.823, 20.996], [7.667, 4.406, 19.083], [1.68, 4.358, 23.142], [5.349, 9.704, 20.566], [8.371, 7.857, 24.672], [5.56, 0.86, 24.62], [8.041, 6.109, 22.858], [1.46, 2.543, 19.063], [5.367, 2.532, 20.512], [8.043, 9.608, 22.859], [5.561, 4.36, 24.621], [4.264, 6.108, 24.247], [9.282, 9.549, 18.821], [4.136, 0.877, 20.734], [4.265, 2.607, 24.248], [0.17, 9.632, 20.468], [6.764, 9.864, 19.112], [0.266, 9.613, 22.659], [5.514, 6.113, 22.664], [8.692, 6.192, 18.984], [0.312, 4.36, 24.614], [3.12, 4.359, 24.669], [1.215, 6.385, 18.824], [2.913, 7.898, 16.944], [0.259, 2.657, 20.615], [4.126, 4.162, 20.925], [6.929, 0.857, 23.148], [5.661, 5.118, 18.827], [1.564, 9.707, 18.934], [3.209, 1.703, 14.577], [3.12, 0.858, 24.67], [4.834, 4.066, 17.19], [0.265, 2.613, 22.657], [2.793, 9.609, 22.855], [6.586, 0.802, 21.109], [9.516, 6.108, 24.244], [6.928, 4.359, 23.147], [5.514, 2.614, 22.663], [10.566, 6.088, 20.363], [5.198, 5.726, 16.206], [3.119, 7.858, 24.669], [2.808, 1.004, 19.16], [2.792, 6.109, 22.857], [9.626, 4.567, 15.14], [4.081, 7.465, 20.137], [6.793, 4.443, 20.984], [8.225, 0.839, 18.797], [4.31, 2.527, 18.72], [10.339, 3.051, 12.958], [0.592, 1.648, 15.259], [1.966, 9.903, 15.662], [2.553, 3.836, 13.012], [7.417, 6.498, 15.577], [9.487, 1.04, 20.358], [1.205, 7.874, 14.34], [3.689, 8.868, 14.184], [7.223, 4.12, 17.034], [9.542, 4.046, 19.83], [0.812, 3.432, 16.924], [7.613, 2.354, 16.144], [1.513, 2.218, 13.619], [3.325, 6.411, 14.921], [2.43, 1.266, 17.191], [5.492, 2.554, 15.76], [8.104, 9.637, 11.676]]}, "run_times": ["melt and quench of 2 cells with the learned potential PET-MAD, 64 runs (166 atoms): 2,729 to 7,114 s each on 4 vCPUs (AMD EPYC, Intel Xeon).", "r²SCAN relaxation, 127 runs (166 atoms): 375 to 3,554 s each on 16 vCPUs (AMD EPYC, Intel Xeon).", "HSE06 single point, 3 runs (166 atoms): 745 to 1,917 s each on 16 vCPUs (AMD EPYC, Intel Xeon)."]}